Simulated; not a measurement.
{"formula": "Cs3Sb2I9", "space_group": "P-3m1", "property": "relaxed structure and ground state", "method": {"name": "PBEsol", "program": "dft", "in_general": "The crystal is relaxed with density functional theory in a plane-wave PAW code, using PBEsol, a GGA functional, with spin. DFT starts from a learned potential's guess (PET-MAD or PET-OMat) where that lies near the starting structure, and from the starting structure too where the guess goes far. A few collinear magnetic orders are tried wherever a moment survives, and the relaxation keeps the starting symmetry unless such an order lowers it. All this is at 0 K, for perfectly ordered crystals, without zero-point energy, spin–orbit coupling, a Hubbard U or long-range dispersion forces.", "caveats": ["Spin–orbit coupling, which is left out, may narrow this gap. In our tests on 207 iodides, pooled over methods from PBE and r²SCAN to hybrids and G₀W₀, it took 0.2 eV off the gap in the median, and up to 0.5."]}, "structure": {"cell": {"a": 8.343, "c": 10.307}, "sites": [["Cs", "1a", 0, 0, 0], ["Cs", "2d", "1/3", "2/3", 0.3316], ["Sb", "2d", "1/3", "2/3", 0.8116], ["I", "3e", 0.5, 0, 0], ["I", "6i", 0.1652, 0.8348, 0.6609]], "relaxed_in": "PBEsol", "starting_structure": "a measured one from the Crystallography Open Database", "before_relaxation": {"space_group": "P-3m1", "cell": {"a": 8.435, "c": 10.39}, "sites": [["Cs", "1a", 0, 0, 0], ["Cs", "2d", "1/3", "2/3", 0.3257], ["Sb", "2d", "1/3", "2/3", 0.8096], ["I", "3e", 0.5, 0, 0], ["I", "6i", 0.1677, 0.8323, 0.6608]]}}, "values": {"volume_Å3_per_atom": 44.38, "density_g_per_cm3": 4.77, "formation_energy_eV_per_atom": -0.897, "band_gap_eV": 1.3, "least_direct_gap_eV": 1.35, "magnetic_order": "none"}, "measured": ["Measured at an unlisted temperature: a = 8.435 Å and c = 10.390 Å (Zhurnal Strukturnoi Khimii 40, 705, 1999; COD 1520793). The relaxed volume is 3.0% smaller. In the measured cell, the relaxed fractional coordinates put every atom within 0.07 Å of its measured place."], "notes_on_the_results": {"notes": ["Relaxed Cs₃Sb₂I₉: space group P-3m1, 14 atoms in the primitive cell, 44.38 Å³ per atom, 4.77 g/cm³", "Neighbours: Cs1 has 12 I (6 at 4.17 and 6 at 4.23 Å) [CsI₁₂ cuboctahedron]. Cs2 has 12 I (9 at 4.17 and 3 at 4.18 Å) [CsI₁₂ cuboctahedron]. Sb has 6 I (3 at 2.88 and 3 at 3.09 Å) [SbI₆ octahedron, angles 85 to 94°]. I1 has 2 Sb at 3.09 Å (180° apart) and 4 Cs (2 at 4.17 and 2 at 4.18 Å). I2 has 1 Sb at 2.88 Å and 4 Cs (3 at 4.17 and 1 at 4.23 Å).", "Formation energy: −0.897 eV per atom, from bcc Cs (space group Im-3m), rhombohedral Sb (space group R-3m) and solid I₂ (space group Cmce).", "Magnetism: no moments survive from a start with parallel spins.", "Band gap (PBEsol): 1.30 eV, indirect, from a point near k = (0.14, 0.1, 0.01) to Γ. At their nearest, the two edges' k-points lie 0.18 Å⁻¹ apart. The least direct gap is 1.35 eV, at Γ. Spin–orbit coupling, which is left out, may narrow this gap. In our tests on 207 iodides, pooled over methods from PBE and r²SCAN to hybrids and G₀W₀, it took 0.2 eV off the gap in the median, and up to 0.5. Here k is in the reciprocal axes of the conventional cell."]}, "run_times": {"this_calculation": ["PBEsol single point (14 atoms, 18 k-points, spin-polarised): 15 s on 4 vCPUs (AMD EPYC).", "PBEsol relaxation (14 atoms, 18 k-points, 7 steps): 1.8 min on 4 vCPUs (Intel Xeon).", "PBEsol relaxation (14 atoms, 100 k-points, 5 steps): 9 s on 16 vCPUs (AMD EPYC).", "PBEsol single point with band energies, 3 runs (14 atoms, 18 k-points): from 65 s (bands at 21 k-points) to 1.9 min (bands at 35 k-points) on 4 vCPUs (Intel Xeon), summing to 4.3 min.", "Together these used 28 vCPU-minutes."]}}